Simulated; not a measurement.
{"material": "amorphous SiO₂/largely crystalline HfO₂ with an oxide layer of 75% Po and 25% In", "family": "dipole layers between amorphous silica and largely crystalline hafnia", "design": {"dopant": "Po", "codopant": "In", "share": 25}, "added_cations_1e14_per_cm2": {"In": 1.81, "Po": 5.44}, "method": "Learned potentials made this structure. NEP89 quenched the two films, and PET-MAD relaxed them, and then, with every mass set to 25 u, melted the middle of the stack at 5000 K, held it at 3200 K for 4.5 ps, cooled it to 1400 K in 9 ps and then to 100 K, and relaxed it. r²SCAN at 500 eV (PAW, Γ point, dipole correction) then relaxed it for up to 12 steps, towards 0.12 eV/Å. Atoms tagged 0 stayed where the potentials put them, and those tagged 2 moved as one body. The undoped stacks' and crystalline oxides' values were calculated beforehand in the DFT code, with the same PAW files. A threshold shift is the vacuum step of a blank, which is the same stack with a layer of HfO₂, less this stack's.", "check_against_measurements": "This method missed its check: for six elements, differences between mean shifts were 0.32 V off, where 0.25 was allowed and predicting no change gives 0.44. That supports a large change's direction, and not its size. The other quantities are unchecked. No measured shift was compared for In. No measured shift was compared for Po.", "limits": "There is no silicon channel, gate metal or fixed charge, and the layer was put at the interface by hand. The potentials have no explicit long-range electrostatics. PET-MAD's energies favour large dipoles more than r²SCAN's do, so it probably exaggerates differences between layers. The slab's free faces can set its gap. The melt's height is fixed by an assumed volume for each oxide, which the added thickness mostly repeats.", "note": "This is one small glass. Its step scatters from glass to glass by 0.6 to 1.2 V, depending on the layer, so only the mean of many is a prediction. A state's shares are as the DFT code divides it among the atoms, and another division would give other shares.", "zero_of_the_shifts": "The blank only adds HfO₂ to HfO₂, which should shift nothing, yet its vacuum step lies 0.26 ± 0.05 V from that of the stack with no layer, for an unknown cause. So the zero of these shifts is unsure by about that much, and those from the blank were mostly more negative than the measured ones.", "threshold_shift_of_all_cells_V": {"mean": -0.716, "standard_error": 0.068, "cells": 125, "mean_from_the_stack_with_no_layer": -0.455}, "r2SCAN": {"vacuum_step_hafnia_less_silica_eV": -0.94, "slab_gap_eV": 3.417, "highest_filled_state_shares": {"O": 0.95, "Si": 0.0, "Hf": 0.04, "Po": 0.0, "In": 0.0}, "lowest_empty_state_shares": {"O": 0.48, "Si": 0.01, "Hf": 0.07, "Po": 0.36, "In": 0.08}, "threshold_shift_V": -0.885, "largest_force_left_eV_per_angstrom": 0.146, "dopants": {"In": {"effective_coordination_number": 4.45, "oxygen_bond_angstrom": 2.077, "share_of_its_oxygens_on_Si": 0.44, "share_of_its_oxygens_on_Hf": 0.44}, "Po": {"effective_coordination_number": 3.54, "oxygen_bond_angstrom": 2.072, "share_of_its_oxygens_on_Si": 0.06, "share_of_its_oxygens_on_Hf": 0.83}}, "Si_O_Si_bridges": 44, "oxygens_on_one_Si": 8, "O_O_bonds": 0}, "structure_from_the_learned_potentials": {"cell_angstrom": [10.5, 10.5, 29.0], "elements": "O Si O O O O O O Si Si O O O Si O O O Si O O Si O O O Si Si O Si Si Si Si O O O O O O Si Si O Si O Si O O O O O Si Si O O O Si O O O Si O O Si O Si O O Si Si O O O O O Hf O O O Hf O O O O O O O O O Hf O Hf O O O O O O O Hf O O O O O Hf O Hf O O O Hf O Hf Hf Hf O O O Hf O Hf Hf O O O Hf Hf O Hf O Hf O O Hf O O O Hf O Hf Hf Hf O Hf O O O O Po O In In O O Po O Po O O O O O O Po O O Po O Po", "tags": "11000011000111110101000110110001100010001001010111000100100101010110100021211122221122221212212211122111121222221212111121122122212211111212211111111111111111111111111", "positions_angstrom": [[1.195, 1.454, 12.354], [0.742, 1.189, 9.064], [7.84, 9.416, 5.473], [8.157, 5.403, 7.262], [1.144, 0.239, 5.72], [3.814, 4.537, 5.46], [6.772, 8.773, 10.025], [6.81, 0.93, 9.499], [5.002, 1.686, 5.995], [2.759, 5.348, 6.423], [5.724, 2.92, 5.25], [4.684, 1.594, 11.934], [4.609, 10.212, 9.951], [4.491, 0.006, 11.56], [10.114, 4.386, 18.5], [5.994, 7.033, 11.955], [7.448, 3.324, 8.771], [1.181, 2.839, 11.449], [1.737, 1.59, 7.842], [3.028, 10.023, 12.091], [8.158, 5.497, 5.635], [0.932, 2.723, 5.522], [3.029, 6.828, 5.842], [9.413, 5.09, 9.452], [9.766, 8.405, 11.6], [9.995, 9.21, 8.525], [9.787, 8.571, 9.99], [9.929, 8.466, 16.792], [6.322, 9.556, 6.039], [4.019, 7.942, 6.457], [8.679, 4.283, 8.313], [5.43, 5.732, 9.773], [0.407, 4.002, 12.224], [1.177, 5.092, 6.322], [6.14, 9.698, 7.657], [0.122, 8.522, 5.477], [0.528, 9.281, 15.929], [4.744, 5.787, 8.319], [5.435, 4.437, 5.704], [9.903, 0.354, 8.575], [5.995, 5.502, 11.304], [5.652, 0.36, 5.379], [0.051, 3.935, 6.1], [7.436, 4.903, 11.612], [9.838, 3.474, 7.494], [5.049, 2.971, 9.802], [8.956, 8.503, 7.513], [1.515, 0.156, 10.083], [1.518, 10.491, 11.694], [6.209, 2.316, 8.882], [4.578, 7.365, 7.894], [5.369, 8.294, 5.625], [9.338, 4.465, 5.146], [6.673, 8.487, 11.624], [8.583, 6.984, 5.235], [2.973, 9.179, 6.366], [0.446, 2.471, 10.026], [1.333, 9.26, 6.324], [5.412, 1.902, 7.541], [2.738, 3.231, 11.163], [9.041, 8.372, 5.891], [10.102, 1.254, 17.416], [1.845, 1.586, 6.222], [8.22, 8.596, 12.162], [5.596, 4.886, 7.266], [4.338, 3.051, 11.248], [6.074, 10.0, 9.225], [3.397, 1.702, 5.813], [0.354, 9.476, 12.205], [3.217, 5.222, 8.006], [0.969, 8.95, 7.88], [6.674, 5.241, 5.005], [6.415, 7.72, 23.568], [0.677, 3.3, 15.779], [10.372, 5.982, 23.942], [4.041, 1.961, 17.918], [2.858, 9.382, 16.225], [8.774, 1.519, 19.62], [2.314, 9.478, 23.989], [5.118, 9.469, 23.938], [2.632, 4.223, 22.165], [10.413, 4.234, 21.978], [4.849, 7.537, 18.318], [9.059, 6.05, 20.343], [2.314, 5.972, 23.983], [7.888, 0.724, 22.177], [6.414, 0.721, 23.565], [7.56, 9.474, 23.995], [8.158, 5.272, 18.672], [10.419, 0.725, 21.981], [8.732, 5.259, 16.575], [10.364, 2.485, 23.932], [2.638, 0.723, 22.174], [7.504, 7.162, 18.516], [5.169, 7.715, 21.98], [7.891, 7.728, 22.184], [7.154, 0.238, 20.036], [3.731, 9.504, 20.381], [3.748, 2.754, 20.327], [5.161, 4.22, 21.972], [2.308, 2.477, 23.984], [6.268, 1.885, 16.338], [10.015, 7.769, 19.691], [1.466, 1.541, 19.579], [5.298, 3.477, 19.126], [10.421, 7.739, 21.989], [8.613, 2.12, 15.49], [7.885, 4.229, 22.172], [3.752, 5.972, 22.455], [7.555, 2.474, 23.983], [9.003, 5.978, 22.468], [1.164, 4.226, 23.562], [2.758, 8.029, 19.301], [5.167, 0.716, 21.977], [8.959, 9.489, 20.437], [5.117, 5.965, 23.934], [5.774, 7.092, 20.03], [6.11, 6.921, 16.056], [3.313, 0.86, 19.5], [8.012, 1.813, 17.445], [5.113, 2.473, 23.931], [2.689, 8.133, 14.517], [1.058, 9.063, 19.905], [1.17, 7.728, 23.572], [1.165, 0.727, 23.566], [3.854, 6.377, 20.297], [3.754, 9.473, 22.46], [7.56, 5.971, 23.993], [8.998, 2.478, 22.458], [2.729, 9.963, 18.137], [10.37, 9.486, 23.953], [3.748, 2.474, 22.454], [6.272, 9.046, 19.652], [10.364, 7.053, 17.581], [9.707, 9.279, 18.18], [6.439, 8.68, 17.419], [2.08, 4.737, 17.852], [6.41, 4.222, 23.56], [10.416, 0.342, 19.379], [9.007, 9.478, 22.472], [2.639, 7.726, 22.177], [0.452, 5.14, 16.612], [5.958, 1.666, 19.577], [1.24, 6.515, 19.83], [0.119, 6.285, 14.908], [8.406, 8.278, 16.134], [6.58, 2.536, 14.51], [4.7, 4.368, 17.341], [4.111, 6.261, 16.731], [9.441, 5.167, 11.416], [4.851, 9.329, 16.343], [5.699, 9.644, 12.266], [3.338, 2.946, 16.263], [2.569, 5.414, 15.421], [7.788, 6.299, 15.095], [7.3, 3.489, 18.245], [6.348, 5.176, 19.741], [2.572, 7.595, 17.28], [6.711, 4.53, 14.72], [4.49, 2.754, 14.592], [2.326, 0.915, 15.759], [1.819, 6.5, 13.818], [7.325, 10.486, 17.913], [4.926, 4.411, 11.958], [0.202, 1.318, 15.458], [10.26, 6.949, 12.085], [1.306, 4.449, 19.722]]}, "structure_after_r2SCAN": {"cell_angstrom": [10.5, 10.5, 29.0], "elements": "O Si O O O O O O Si Si O O O Si O O O Si O O Si O O O Si Si O Si Si Si Si O O O O O O Si Si O Si O Si O O O O O Si Si O O O Si O O O Si O O Si O Si O O Si Si O O O O O Hf O O O Hf O O O O O O O O O Hf O Hf O O O O O O O Hf O O O O O Hf O Hf O O O Hf O Hf Hf Hf O O O Hf O Hf Hf O O O Hf Hf O Hf O Hf O O Hf O O O Hf O Hf Hf Hf O Hf O O O O Po O In In O O Po O Po O O O O O O Po O O Po O Po", "tags": "11000011000111110101000110110001100010001001010111000100100101010110100021211122221122221212212211122111121222221212111121122122212211111212211111111111111111111111111", "positions_angstrom": [[1.152, 1.453, 12.34], [0.738, 1.187, 9.058], [7.84, 9.416, 5.473], [8.157, 5.403, 7.262], [1.144, 0.239, 5.72], [3.814, 4.537, 5.46], [6.736, 8.774, 10.024], [6.781, 0.933, 9.515], [5.002, 1.686, 5.995], [2.759, 5.348, 6.423], [5.724, 2.92, 5.25], [4.648, 1.594, 11.886], [4.574, 10.2, 9.931], [4.448, -0.002, 11.537], [9.676, 3.948, 18.464], [5.992, 7.034, 11.952], [7.448, 3.324, 8.771], [1.141, 2.827, 11.431], [1.737, 1.59, 7.842], [2.996, 10.021, 12.089], [8.158, 5.497, 5.635], [0.932, 2.723, 5.522], [3.029, 6.828, 5.842], [9.395, 5.094, 9.46], [9.732, 8.41, 11.6], [9.995, 9.21, 8.525], [9.776, 8.576, 9.989], [9.501, 8.056, 16.751], [6.322, 9.556, 6.039], [4.019, 7.942, 6.457], [8.679, 4.283, 8.313], [5.416, 5.739, 9.774], [0.358, 3.993, 12.197], [1.177, 5.092, 6.322], [6.14, 9.698, 7.657], [0.122, 8.522, 5.477], [0.087, 8.871, 15.872], [4.744, 5.787, 8.319], [5.435, 4.437, 5.704], [9.903, 0.354, 8.575], [5.946, 5.5, 11.307], [5.652, 0.36, 5.379], [0.051, 3.935, 6.1], [7.371, 4.866, 11.637], [9.838, 3.474, 7.494], [5.034, 2.99, 9.782], [8.956, 8.503, 7.513], [1.507, 0.161, 10.083], [1.488, 10.49, 11.696], [6.202, 2.322, 8.88], [4.578, 7.365, 7.894], [5.369, 8.294, 5.625], [9.338, 4.465, 5.146], [6.648, 8.497, 11.622], [8.583, 6.984, 5.235], [2.973, 9.179, 6.366], [0.407, 2.466, 10.01], [1.333, 9.26, 6.324], [5.412, 1.902, 7.541], [2.692, 3.216, 11.125], [9.041, 8.372, 5.891], [9.732, 0.85, 17.385], [1.845, 1.586, 6.222], [8.19, 8.644, 12.15], [5.596, 4.886, 7.266], [4.292, 3.06, 11.21], [6.05, 10.003, 9.222], [3.397, 1.702, 5.813], [0.316, 9.482, 12.204], [3.217, 5.222, 8.006], [0.969, 8.95, 7.88], [6.674, 5.241, 5.005], [5.994, 7.289, 23.524], [0.249, 2.906, 15.684], [9.95, 5.55, 23.898], [3.615, 1.522, 17.866], [2.443, 8.987, 16.211], [8.352, 1.081, 19.576], [1.892, 9.046, 23.945], [4.697, 9.038, 23.894], [2.211, 3.791, 22.121], [9.991, 3.802, 21.934], [4.444, 7.122, 18.273], [8.644, 5.614, 20.296], [1.893, 5.54, 23.939], [7.467, 0.292, 22.133], [5.993, 0.289, 23.521], [7.139, 9.043, 23.951], [7.722, 4.843, 18.644], [9.998, 0.293, 21.938], [8.292, 4.824, 16.533], [9.943, 2.054, 23.888], [2.216, 0.291, 22.13], [7.089, 6.735, 18.47], [4.748, 7.283, 21.936], [7.469, 7.296, 22.14], [6.73, -0.181, 20.01], [3.314, 9.073, 20.333], [3.312, 2.36, 20.275], [4.74, 3.788, 21.928], [1.887, 2.045, 23.94], [5.852, 1.546, 16.333], [9.585, 7.347, 19.66], [1.056, 1.138, 19.555], [4.879, 3.044, 19.084], [9.999, 7.307, 21.945], [8.213, 1.597, 15.434], [7.463, 3.797, 22.128], [3.331, 5.54, 22.411], [7.134, 2.042, 23.939], [8.581, 5.546, 22.424], [0.743, 3.795, 23.518], [2.314, 7.61, 19.277], [4.746, 0.285, 21.933], [8.532, 9.058, 20.391], [4.696, 5.534, 23.89], [5.347, 6.677, 19.988], [5.689, 6.496, 15.994], [2.912, 0.446, 19.457], [7.613, 1.383, 17.405], [4.692, 2.041, 23.887], [2.319, 7.764, 14.49], [0.628, 8.636, 19.894], [0.749, 7.296, 23.528], [0.744, 0.295, 23.522], [3.429, 5.959, 20.241], [3.332, 9.042, 22.416], [7.139, 5.539, 23.949], [8.576, 2.046, 22.414], [2.242, 9.558, 18.12], [9.949, 9.054, 23.909], [3.327, 2.042, 22.41], [5.859, 8.628, 19.595], [9.932, 6.629, 17.514], [9.303, 8.863, 18.143], [6.026, 8.275, 17.382], [1.631, 4.259, 17.811], [5.989, 3.79, 23.516], [10.02, -0.082, 19.347], [8.585, 9.046, 22.428], [2.217, 7.294, 22.133], [0.02, 4.714, 16.592], [5.484, 1.204, 19.537], [0.812, 6.073, 19.775], [-0.229, 5.851, 14.845], [7.981, 7.87, 16.093], [6.131, 2.115, 14.487], [4.276, 3.942, 17.314], [3.705, 5.847, 16.722], [9.359, 5.15, 11.419], [4.437, 8.946, 16.335], [5.663, 9.654, 12.258], [2.912, 2.526, 16.233], [2.27, 4.99, 15.366], [7.36, 5.876, 15.079], [6.897, 3.04, 18.254], [5.913, 4.761, 19.693], [2.148, 7.18, 17.25], [6.396, 4.1, 14.596], [4.076, 2.373, 14.544], [1.923, 0.513, 15.728], [1.494, 6.104, 13.826], [6.918, 10.074, 17.862], [4.851, 4.422, 11.933], [-0.206, 0.906, 15.435], [10.181, 6.936, 12.074], [0.862, 4.027, 19.693]]}, "run_times": ["melt and quench of 2 cells with the learned potential PET-MAD, 64 runs (167 atoms): 2,156 to 4,934 s each on 4 vCPUs (AMD EPYC, Intel Xeon).", "r²SCAN relaxation, 125 runs (167 atoms): 555 to 2,486 s each on 16 vCPUs (AMD EPYC, Intel Xeon).", "HSE06 single point, 4 runs (167 atoms): 668 to 1,699 s each on 16 vCPUs (AMD EPYC, Intel Xeon)."]}